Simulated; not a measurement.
{"formula": "HfAuZn", "space_group": "P6_3/mmc", "property": "orbital make-up of the electronic states", "method": {"name": "r²SCAN, with Löwdin's projections of the states", "program": "our DFT code", "known_error": "In our tests on 61 crystals, our DFT code and VASP agreed within 0.05 eV on a centre and 1 point on a share nine times in ten, but another choice of orbitals often changes a share by 10 to 60% of itself, and typically moves a centre by 0.1 eV, or by 0.3 for an early metal's d and 0.7 for a metal's p."}, "notes": ["Our DFT code projects the states on free atoms' orbitals, made orthogonal by Löwdin's method, and our own script averages over energy, so counts and shares are approximate.", "A shell's centre is the mean energy of the middle 80% of its filled states, over all its element's atoms, and its marks are the means around their 10% and 90% points. Its count includes its share of the bonds, so a formally empty shell has one too.", "In our tests against measurement (in arXiv:1505.05245 and arXiv:2007.11150), r²SCAN put the d states of Zn and Cd 1.6 to 3.2 eV too high.", "Energies are from the Fermi level, and states are counted down to −12 eV, or −17 for Hf 5d and Zn 3d. A shell may have gaps between its marks, so its centre is a mean and needn't be a level. Weight in a distant band can pull a mark far out, and the centre too.", "Densities of states are of both spins, and are converged to about 5%, except beside narrow peaks and in dips. Those at the Fermi level are averaged over about 0.1 eV, so beside a steep edge they take in its tail.", "The rest of the states lies in shells that aren't named, such as most elements' outer s, or in no orbital, as between the atoms. Most metals' empty p shells aren't projected on, so their neighbours' counts and shares take in part of that weight.", "These states are calculated without spin–orbit coupling, which would split Au 5d and Hf 5d."], "caution": "The crystal's structure or ground state is in some doubt; see the notes after the results.", "structure": {"cell": {"a": 4.682, "c": 5.652}, "sites": [["Hf", "2c", "1/3", "2/3", 0.25], ["Au", "2d", "1/3", "2/3", 0.75], ["Zn", "2a", 0, 0, 0]], "relaxed_in": "r²SCAN", "starting_structure": "a calculated one, made by putting other elements into a structure from the Materials Project or the Crystallography Open Database and relaxing it with the learned potential PET-OMat"}, "values": {"filled_shells": {"Hf 5d": {"electrons_per_atom": 3.5, "centre_eV": -2.84, "lower_mark_eV": -6.7, "upper_mark_eV": -0.4}, "Au 5d": {"electrons_per_atom": 9.4, "centre_eV": -5.86, "lower_mark_eV": -6.8, "upper_mark_eV": -4.8}, "Zn 3d": {"electrons_per_atom": 10.0, "centre_eV": -7.6, "lower_mark_eV": -7.9, "upper_mark_eV": -7.0}}, "states_at_the_fermi_level_per_eV_per_atom": 0.39, "mean_states_per_eV_per_atom_in_ranges_from_the_fermi_level": {"−1.5 to 0 eV": 0.49, "−0.3 to 0 eV": 0.42, "0 to 0.3 eV": 0.42, "0 to 1.5 eV": 0.34}, "shares_at_the_fermi_level_percent": {"Hf 5d": 70, "Au 5d": 8, "Zn 3d": 1, "the rest": 21}, "states_at_the_fermi_level_per_eV_per_atom_of_its_element": {"Hf 5d": 0.83, "Au 5d": 0.09, "Zn 3d": 0.01}}, "ground_state": {"method": "r²SCAN", "program": "our DFT code", "energy_above_hull_meV_per_atom": 57, "magnetic_order": "none"}, "notes_on_the_results": {"notes": ["Within 1.5 eV of the Fermi level the density of states, per eV and atom and averaged over about 0.1 eV, is highest (0.67) at −1.45 eV. It stays above half of that from −1.83 to −0.73 eV, which reaches beyond those 1.5 eV. Within 1.5 eV of the Fermi level it is lowest (0.22) at +0.90 eV.", "The remaining notes are on the crystal's structure and ground state.", "The crystal's relaxation moved far from the starting structure.", "The crystal's relaxation began in space group Cmcm with 6 atoms in the primitive cell, and ended within 0.03 Å of the higher symmetry of space group P6_3/mmc.", "The crystal lies 57 meV per atom above another structure of this formula, one from OQMD in space group P-62m."]}, "run_times": {"this_property": ["Our DFT code, r²SCAN single point with density of states (6 atoms, 567 k-points, 3,072-point k-mesh for the density of states): 28 s on 16 vCPUs (Intel Xeon)."]}}